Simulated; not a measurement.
{"formula": "BaZnTiF7", "space_group": "P2_1/c", "property": "orbital make-up of the electronic states", "method": {"name": "r²SCAN+U (U = 1.4 eV on Ti), with Löwdin's projections of the states", "program": "our DFT code", "known_error": "In our tests on eleven compounds of Cr to Ni, VASP's U, which acts on other orbitals than our DFT code's, gave the d states 1 to 9 points more of the valence edge, in one made the lowest empty state another band's, and moved the d states' centre up by up to 0.4 eV and the anion's p down by up to 0.6 in the five where those were compared, while another choice of orbitals often changes a share by 10 to 60% of itself."}, "notes": ["Our DFT code projects the states on free atoms' orbitals, made orthogonal by Löwdin's method, and our own script averages over energy, so counts and shares are approximate.", "A shell's centre is the mean energy of the middle 80% of its filled states, over all its element's atoms, and its marks are the means around their 10% and 90% points. Its count includes its share of the bonds, so a formally empty shell has one too.", "What a shell has below the lowest energy that is counted, as in the 2s bands of N, O and F, is left out, so its count can be short.", "In our tests against measurement (in arXiv:1505.05245 and arXiv:2007.11150), r²SCAN put the d states of Zn and Cd 1.6 to 3.2 eV too high.", "Energies are from the valence-band top, and states are counted down to −12 eV, or −17 for Ba 5p and Zn 3d. A shell may have gaps between its marks, so its centre is a mean and needn't be a level. Weight in a distant band can pull a mark far out, and the centre too.", "The U lowers the filled states of the shell that it acts on and raises the empty ones, so these figures depend on its size.", "The shares of the highest filled and the lowest empty state are means over any states that are degenerate with them. Those within 0.3 eV can differ, since a flatter band nearby can outweigh that state.", "The rest of the states lies in shells that aren't named, such as most elements' outer s, or in no orbital, as between the atoms. Most metals' empty p shells aren't projected on, so their neighbours' counts and shares take in part of that weight.", "The empty d shell of Ba is projected on for the shares, and not for the counts.", "The d shell of Ba is wide enough to take in part of the neighbours' states, so its weight in the filled states can be too high.", "These states are calculated without spin–orbit coupling, which would split Ba 5p.", "The remaining notes are on the crystal's structure and ground state.", "In our tests on five chlorides and bromides, the gap in r²SCAN with a U was up to 1.5 eV too narrow. We have tested no fluoride, whose gap may be several eV too narrow.", "r²SCAN+U can choose the wrong magnetic order, or give one to a crystal that really has none.", "A U can give moments to a compound with one d electron that really has none, as it does the metal SrVO₃, and VO₂, whose ions really pair."], "caution": "The crystal's structure or ground state is in some doubt; see the notes after the results.", "values": {"filled_shells": {"Ba 5p": {"electrons_per_atom": 6.0, "centre_eV": -12.39, "lower_mark_eV": -12.5, "upper_mark_eV": -11.5}, "Zn 3d": {"electrons_per_atom": 10.0, "centre_eV": -5.88, "lower_mark_eV": -7.4, "upper_mark_eV": -3.7}, "Ti 3d": {"electrons_per_atom": 1.9, "centre_eV": -3.53, "lower_mark_eV": -7.3, "upper_mark_eV": 0.0}, "F 2p": {"electrons_per_atom": 5.7, "centre_eV": -5.58, "lower_mark_eV": -7.3, "upper_mark_eV": -4.0}}, "shares_within_0.3_eV_of_the_valence_band_top_percent": {"Ti 3d": 85, "F 2p": 13, "the rest": 2}, "shares_within_0.3_eV_of_the_conduction_band_bottom_percent": {"Ti 3d": 89, "F 2p": 9, "the rest": 2}, "shares_of_the_highest_filled_state_percent": {"Ti 3d": 85, "F 2p": 13, "the rest": 1}, "shares_of_the_lowest_empty_state_percent": {"Ti 3d": 89, "F 2p": 7, "Ba 5d": 1, "the rest": 3}, "other_spins_edge_below_the_valence_band_top_eV": 3.16, "other_spins_edge_above_the_conduction_band_bottom_eV": 0.65, "top_and_bottom_have_opposite_spins": false}, "structure": {"cell": {"a": 5.665, "b": 9.923, "c": 9.56, "beta": 92.84}, "sites": [["Ba", "4e", 0.2344, 0.1844, 0.0014], ["Zn", "4e", 0.1936, 0.6016, 0.8101], ["Ti", "4e", 0.3045, 0.6102, 0.1893], ["F", "4e", 0.0167, 0.7113, 0.2481], ["F", "4e", 0.1067, 0.5399, 0.6242], ["F", "4e", 0.131, 0.0559, 0.6254], ["F", "4e", 0.2434, 0.6932, 0.0039], ["F", "4e", 0.3805, 0.0546, 0.3786], ["F", "4e", 0.3939, 0.5416, 0.3679], ["F", "4e", 0.4746, 0.7175, 0.7502]], "relaxed_in": "r²SCAN+U (U = 1.4 eV on Ti)", "starting_structure": "a calculated one from the Materials Project"}, "ground_state": {"method": "r²SCAN+U", "program": "our DFT code", "energy_above_hull_meV_per_atom": 3, "magnetic_order": "ferromagnetic", "kind_of_order_is_decided_in_this_method": false}, "notes_on_the_results": {"notes": ["The highest energy at which Ba 5p holds most of the states is −12.26 eV, and the next band begins 4.30 eV above that.", "The remaining notes are on the crystal's structure and ground state.", "The magnetic order is undecided, since the lowest states are too close to rank with confidence.", "The gap depends on the order: in r²SCAN+U and on the same k-points, another state, with opposed spins and no net moment, has a gap that is 0.06 eV wider.", "The electrons with a U may settle in several states, and this is the lowest that a search found in this cell."]}, "run_times": {"this_property": ["Our DFT code, r²SCAN+U single point with density of states, 2 runs (40 atoms, 45 k-points, 360-point k-mesh for the density of states, spin-polarised): 4.6 to 6.2 min each on 16 vCPUs (Intel Xeon).", "Of these, the runs added for the analysis of the shells (methods run: r²SCAN+U) used 74 vCPU-minutes.", "Of these, the runs added for the analysis of the band edges (methods run: r²SCAN+U) used 99 vCPU-minutes.", "A calculation may also rest on runs that weren't added for it."]}}